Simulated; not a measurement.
{"formula": "SrTiO3", "space_group": "Pm-3m", "property": "a structure, formation energy and energy above competing phases from up to four learned potentials", "method": {"name": "a look by learned potentials, starting from the crystal as relaxed in r²SCAN", "program": "UPET 0.3.1; MACE 0.3.16; ASE 3.30", "run_in": "the learned potential PET-MAD", "as_run": ["Learned potentials relaxed the crystal again, with its symmetry kept, so the structure and all values here come from their relaxations and not from DFT's. They give no moments and no gap. This is PET-MAD's structure."], "in_general": "Up to four learned potentials, and not DFT, relax the crystal, its elements and its likeliest competing phases: PET-MAD 1.6 and PET-OMATPES, which learned r²SCAN, and PET-OMat and MACE-MPA-0, which learned PBE. The first that suits it gives the values. None has dispersion or tells magnetic orders apart. For nine in ten dense, nonmagnetic crystals, volume was within 1% of r²SCAN's, and energy above competing phases within 25 meV per atom. ASE relaxes each structure, and our own scripts compare their energies. A gas is taken as a solid, with a fixed correction to r²SCAN's gas in the potentials that learned that functional."}, "notes": ["potential | learned from | space group | volume (Å³ per atom) | formation energy (eV per atom) | height above the lowest mixture (meV per atom) | height above the formula's lowest other listed structure (meV per atom)", "Fixed settings of the potentials' relaxations of a crystal and its competing phases, unless a run says otherwise: BFGS moves the atoms and the cell together, in steps of up to 0.15 Å, until the forces are under 0.003 eV/Å or ten energies in a row lie within 0.04 meV per atom. It stops after 300 steps, or fewer in a cell of over 20 atoms, and has then settled only if its energy moved by under 2 meV per atom in the last fifth of those steps."], "values": {"volume_in_a_learned_potential_at_its_own_relaxed_structure_in_Å³_per_atom": 11.92, "formation_energy_in_a_learned_potential_at_its_own_relaxed_structures_in_eV_per_atom": -3.474, "energy_above_competing_phases_in_a_learned_potential_at_its_own_relaxed_structures_in_meV_per_atom": -46}, "structure": {"cell": {"a": 3.907}, "sites": [["Sr", "1a", 0, 0, 0], ["Ti", "1b", 0.5, 0.5, 0.5], ["O", "3c", 0, 0.5, 0.5]], "relaxed_in": "r²SCAN", "starting_structure": "a measured one from the Crystallography Open Database"}, "notes_on_the_results": {"notes": ["Learned potentials relaxed the crystal again, with its symmetry kept, so the structure and all values here come from their relaxations and not from DFT's. They give no moments and no gap. This is PET-MAD's structure.", "Relaxed SrTiO₃: space group Pm-3m, 5 atoms in the primitive cell, 11.92 Å³ per atom, 5.11 g/cm³", "{\"group\": \"Pm-3m\", \"cell\": {\"a\": 3.906}, \"sites\": [[\"Sr\", \"1a\", 0, 0, 0], [\"Ti\", \"1b\", 0.5, 0.5, 0.5], [\"O\", \"3c\", 0, 0.5, 0.5]]}", "Neighbours: Sr has 12 O at 2.76 Å [SrO₁₂ cuboctahedron]. Ti has 6 O at 1.95 Å [TiO₆ octahedron]. O has 2 Ti at 1.95 Å (180° apart) and 4 Sr at 2.76 Å. The shortest Sr–Ti distance is 3.38 Å, Sr–Sr 3.91 Å and Ti–Ti 3.91 Å.", "PET-MAD | r²SCAN | Pm-3m | 11.92 | −3.474 | −46 | 2", "PET-OMATPES | r²SCAN | Pm-3m | 11.98 | −3.430 | −49 | 0", "PET-OMat | PBE | Pm-3m | 12.26 | −3.132 | −26 | 1", "MACE-MPA-0 | PBE | Pm-3m | 12.26 | −3.083 | −30 | 1", "Each potential's energies are on its own scale. It relaxed the elements too, and the listed phases that were likeliest to compete: 7 compounds of other formulas and 2 other structures of this formula. In PET-MAD the energy above these competing phases is −46 meV per atom, which is the height above the mixture. The crystal lies within 5 meV per atom of the lowest other listed structure in that potential, which counts as a tie.", "In PET-MAD and PET-OMATPES, the lowest mixture is 68% Sr₄Ti₃O₁₀ (from the Materials Project, space group I4/mmm) and 32% SrTi₂O₅ (structure by analogy, space group C2), by atoms. In PET-OMat and MACE-MPA-0, it is 68% Sr₄Ti₃O₁₀ (from the Materials Project, space group I4/mmm) and 32% SrTi₂O₅ (structure by analogy, space group Pmmn), by atoms. In PET-MAD and PET-OMat, the formula's lowest other listed structure is SrTiO₃ (structure by analogy, space group Imma). In PET-OMATPES and MACE-MPA-0, it is SrTiO₃ (from the Materials Project, space group I4/mcm).", "Relaxing the crystal took 2 steps in PET-MAD, 2 steps in PET-OMATPES (from PET-MAD's result), 3 steps in PET-OMat and 3 steps in MACE-MPA-0."]}, "run_times": {"this_calculation": ["The learned potentials MACE-MPA-0, PET-MAD, PET-OMat and PET-OMATPES, relaxation in each, 16 runs: from 14 s (5 atoms) to 50 s (28 atoms) on 4 vCPUs, summing to 9.2 min."]}}